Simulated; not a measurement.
{"formula": "Hf5ZrZn6", "space_group": "Immm", "property": "electric field gradients and quadrupole couplings", "method": {"name": "r²SCAN", "program": "dft", "known_error": "In our tests on 74 crystals, 83 quadrupole couplings of various elements lay typically 10% from the measured ones, and within 25% four times in five, though small ones can be far off."}, "notes": ["The gradients are for atoms at rest. Vzz is the tensor's principal value of largest size. A coupling is the size of eQVzz/h, for the isotope's tabulated quadrupole moment Q (Stone, IAEA, INDC(NDS)-0833, 2021). A site's number counts its element's sites in the structure's order.", "Spin–orbit coupling is left out, which can move the gradients at and beside Hf. In our tests it moved some heavy elements' by next to nothing, and Bi's in Bi₂Se₃ by over half."], "caution": "Some of these results are doubtful; see the notes after them.", "values": {"sites": {"Hf1": {"Vzz_1e21_V_per_m2": -1.75, "asymmetry": 0.44, "isotope": "177Hf", "quadrupole_coupling_size_MHz": 143, "highest_NQR_line_MHz": 30.0}, "Hf2": {"Vzz_1e21_V_per_m2": 0.88, "asymmetry": 0.58, "isotope": "177Hf", "quadrupole_coupling_size_MHz": 71.6, "highest_NQR_line_MHz": 14.8}, "Hf3": {"Vzz_1e21_V_per_m2": -0.29, "asymmetry": 0.51, "isotope": "177Hf", "quadrupole_coupling_size_MHz": 23.8, "highest_NQR_line_MHz": 4.95}, "Zr": {"Vzz_1e21_V_per_m2": 0.27, "asymmetry": 0.09, "isotope": "91Zr", "quadrupole_coupling_size_MHz": 1.14, "highest_NQR_line_MHz": 0.34}, "Zn1": {"Vzz_1e21_V_per_m2": 0.04}, "Zn2": {"Vzz_1e21_V_per_m2": -0.03}}}, "structure": {"cell": {"a": 4.648, "b": 6.571, "c": 13.944}, "sites": [["Hf", "2a", 0, 0, 0], ["Hf", "4i", 0, 0, 0.3347], ["Hf", "4j", 0.5, 0, 0.1672], ["Zr", "2d", 0.5, 0, 0.5], ["Zn", "4h", 0, 0.2553, 0.5], ["Zn", "8l", 0, 0.2474, 0.1679]], "relaxed_in": "r²SCAN", "starting_structure": "a calculated one from the Alexandria database"}, "ground_state": {"method": "r²SCAN", "program": "dft", "energy_above_hull_meV_per_atom": 17, "magnetic_order": "none"}, "notes_on_the_results": {"notes": ["At Zn1, a coarser mesh of k-points changes the gradient by 31%.", "At Zn2, a coarser mesh of k-points changes the gradient by 26%.", "At Hf1, Hf2, Hf3 and Zr, a coarser mesh of k-points may change the gradient by up to a quarter, or by 0.04 × 10²¹ V/m² where it is small.", "At Zn1 the asymmetry comes out as 0.33, with Vzz along c, and 67Zn's coupling and highest NQR line as 0.117 and 0.034 MHz. Only Vzz is given as a value, and it shows only that the gradient is near zero, since in a metal so small a one may be mostly the k-mesh's noise.", "At Zn2 the asymmetry comes out as 0.62, with Vzz at 31° to its shortest bond (to Hf), and 67Zn's coupling and highest NQR line as 0.1 and 0.028 MHz. Only Vzz is given as a value, and it shows only that the gradient is near zero, since in a metal so small a one may be mostly the k-mesh's noise."]}, "run_times": {"this_property": ["r²SCAN single point with electric field gradients, 2 runs (12 atoms): 18 s (432 k-points) and 23 s (960 k-points) on 16 vCPUs (AMD EPYC)."]}}